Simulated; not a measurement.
{"formula": "CaFe2Br8", "space_group": "C2/m", "property": "effective masses", "method": {"name": "r²SCAN+U+rVV10 without spin–orbit coupling or phonons, as the bare bands' conductivity masses, averaged over each edge's carriers at 300 K", "program": "The DFT code and BoltzTraP2 26.3.1"}, "notes": ["A carrier's mass is the harmonic mean over directions.", "The distance to the next band is the least at one k-point, among the states within 0.1 eV of the edge.", "The moments are held in their order, which a real crystal may have lost at 300 K. Another order, even of nearly the same energy, can halve or double a heavy mass.", "Values are capped at 50 mₑ. A heavier mass is only rough, and the interpolation's noise can make it far too light.", "These masses can depend strongly on the U, and with the same U two codes differed by a quarter in one of our tests. Real carriers in such a crystal may hop as small polarons, which are left out.", "The remaining notes are on the crystal's structure and ground state.", "In our tests on five chlorides and bromides, the gap in r²SCAN with a U was up to 1.5 eV too narrow.", "r²SCAN+U+rVV10 can choose the wrong magnetic order, or give one to a crystal that really has none."], "caution": "Some of these results are doubtful; see the notes after them.", "structure": {"cell": {"a": 13.808, "b": 7.906, "c": 6.567, "beta": 95.28}, "sites": [["Ca", "2a", 0, 0, 0], ["Fe", "4i", 0.1806, 0, 0.6291], ["Br", "4i", 0.1785, 0, 0.2676], ["Br", "4i", 0.3407, 0, 0.7613], ["Br", "8j", 0.0926, 0.2363, 0.7434]], "relaxed_in": "r²SCAN+U+rVV10 (U = 2.5 eV on Fe)", "starting_structure": "a calculated one from the Alexandria database"}, "values": {"electron_mass_mₑ": 11, "electron_masses_by_direction_mₑ": {"along c": 5.3, "along b": 12, "normal to the bc plane": "over 50"}, "electron_density_of_states_mass_mₑ": 10, "effective_density_of_conduction_states_at_300_K_per_cm3": 8e+20, "distance_to_the_next_conduction_band_of_its_spin_eV": 0.0, "hole_mass_mₑ": 4.5, "hole_masses_by_direction_mₑ": {"along b": 2.0, "at 3° from [101]": 11, "at 24° from c": 12}, "hole_density_of_states_mass_mₑ": 5.5, "effective_density_of_valence_states_at_300_K_per_cm3": 3.2e+20, "distance_to_the_next_valence_band_of_its_spin_eV": 0.0}, "ground_state": {"method": "r²SCAN+U+rVV10", "program": "dft", "energy_above_hull_meV_per_atom": 46, "magnetic_order": "antiferromagnetic"}, "notes_on_the_results": {"notes": ["Electrons: 5.26 mₑ along c, 11.5 along b and 250 normal to the bc plane, with a harmonic mean of 10.7. Their density-of-states mass, with all bands and valleys, is 10.1 mₑ. At the edge's own wavevector, the next band of its spin lies 0.15 eV higher. Among the states within 0.1 eV of the edge, that vertical distance falls to zero.", "The magnetic cell is twice as large as the crystal's primitive cell. That folds the bands, so the next band can be the same one, brought from another wavevector.", "The remaining notes are on the crystal's structure and ground state.", "The crystal's relaxation moved far from the starting structure."], "on_the_method": {"known_error": "We have no test on magnets or on bands as narrow as its electrons' and holes', whose masses depend strongly on the functional and the U, and whose real carriers often hop as small polarons."}}, "run_times": {"this_property": ["r²SCAN+U+rVV10 single point with band energies, 5 runs (22 atoms, 60 k-points, spin-polarised): from 28 s (bands at 28 k-points) to 4.4 min (bands at 320 k-points) on 16 vCPUs, summing to 11 min.", "BoltzTraP2, band interpolation and Boltzmann transport (22 atoms, 42 bands, 417 irreducible k-points): 9 s on 4 vCPUs (AMD EPYC).", "Together these used 2.9 vCPU-hours."]}}